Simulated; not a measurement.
{"formula": "Co3Ru", "space_group": "P-6m2", "property": "dilute substitutional solute", "of": {"solute": "Nb"}, "method": {"name": "r²SCAN supercell, relaxed in a fixed cell and corrected for its strain", "program": "dft", "known_error": "In pure non-magnetic metals, plain r²SCAN missed 22 measured heats of solution by 0.13 eV on average and up to 0.5, 32 changes of volume by 0.6 Å³ and up to 3.8, with transition metals' the worst, and 18 bindings with a vacancy by 0.07 eV and up to 0.2, and all three heats at saturation were 0.3 to 0.7 eV too high; no compound was checked; no magnet was checked in this functional."}, "notes": ["Those differ slightly, which adds to the error of any difference between the runs, and can by itself fail a check.", "One atom of Nb took the place of one of Co or Ru in an antiferromagnetic supercell of 104 atoms that repeats every 9.3 Å, and the atoms were relaxed in the fixed cell. Each of three unlike sites was calculated.", "No site between the atoms was calculated. Each relaxation kept its starting symmetry, so a lower form with less would have been missed. Zero-point motion and the entropy of vibrations are left out.", "An element's sites are numbered in the order in which the structure lists them.", "The remaining notes are on the crystal's structure and ground state.", "r²SCAN puts the magnetic metals Cr, Fe and Co too low in energy beside many of their compounds, so one that has been made can seem unstable, most of all where that element is among its competing phases.", "r²SCAN can give a metal moments that are too large, or that the real one lacks, and can choose the wrong order."], "caution": "The crystal's structure or ground state is in some doubt; see the notes after the results.", "structure": {"cell": {"a": 2.574, "c": 8.062}, "sites": [["Co", "1a", 0, 0, 0], ["Co", "2h", "1/3", "2/3", 0.2428], ["Ru", "1b", 0, 0, 0.5]], "relaxed_in": "r²SCAN", "starting_structure": "an ordered model of a disordered alloy, made by putting other elements into a structure from the Materials Project or the Crystallography Open Database and relaxing it with the learned potential PET-OMat"}, "values": {"replaces": "Co", "site": ["Co", "2h", "1/3", "2/3", 0.2428], "heat_of_solution_from_its_element_eV": -0.28, "chemical_potential_of_the_replaced_atom_for_that_heat_from_its_element_eV": 0.0, "heat_of_solution_at_saturation_eV": 0.5, "change_of_volume_Å3_per_solute_atom": 7.1, "solute_moment_μB": 0.3}, "ground_state": {"method": "r²SCAN", "program": "dft", "energy_above_hull_meV_per_atom": 150, "magnetic_order": "antiferromagnetic"}, "notes_on_the_results": {"notes": ["Its heat of solution on Co2 is −0.28 eV, counted from bcc Nb (space group Im-3m), so dissolving it gives off heat. That is for the growth of the host that favours the solute most, with a chemical potential, counted from the element at 0 K, of 0.00 eV for Co, in equilibrium with elemental Ru. It would be −0.10 eV on Ru and 0.23 eV on Co1, in the growth that favours each. At saturation the heat on Co2 is 0.50 eV, with chemical potentials, counted from the elements at 0 K, of −0.78 eV for Nb and 0.00 eV for Co, in equilibrium with elemental Co and solid Nb₃Ru₅ from our own calculations. That heat depends on how stable solid Nb₃Ru₅ really is, for which only a predicted structure was used. The higher that is, the less dissolves. The host lies 150 meV per atom above its competing phases, which set the chemical potentials. Its own atoms' are on average that much higher, and one element's may be several times that, which would shift the heats.", "Relaxing moves the nearest atoms: 9 Co by 0.09 Å outwards on average; 3 Ru by 0.05 Å outwards on average. By the cell's stress and the host's bulk modulus, each atom of Nb would swell the crystal by 7.1 Å³, or 62% of a mean atom's volume. For the fixed cell's strain, 0.02 eV has been taken off its energy there. For so large a misfit, larger cells changed the heats by up to 0.2 eV in our tests. The Nb has a moment of 0.26 μB. A real solute's may fluctuate or be screened, which this calculation can't show, and its size and heat depend on it. The cell has a net moment of 3.20 μB, along the solute's.", "The remaining notes are on the crystal's structure and ground state.", "Another structure of this formula, one built by analogy with a form of RuIr₃, in space group I4/mmm, lies 11 meV per atom below the crystal."]}, "run_times": {"this_property": ["Choice of a supercell: 2 s on 16 vCPUs (AMD EPYC).", "r²SCAN single point, 8 runs (spin-polarised): from 1.8 min (8 atoms, 2,184 k-points) to 6.7 min (104 atoms, 18 k-points) on 16 vCPUs (AMD EPYC), summing to 38 min.", "r²SCAN single point, 3 runs (104 atoms, 168 k-points, spin-polarised): 38 to 42 min each on 32 vCPUs (Intel Xeon), summing to 2.0 h.", "r²SCAN relaxation in a fixed cell, 6 runs (104 atoms, 18 k-points, spin-polarised): from 6.8 min to 11 min (both of those: 5 steps) on 16 vCPUs (AMD EPYC), summing to 55 min.", "r²SCAN single point (104 atoms, 18 k-points, spin-polarised): 62 min on 16 vCPUs (AMD EPYC).", "Together these used 105 vCPU-hours.", "Its runs, timed or not, include those on the perfect crystal, but not any shared ones behind its elements' energies and its competing phases."]}}